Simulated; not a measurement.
{"formula": "Sr3Ga3NbSi2O14", "space_group": "P321", "property": "infrared spectrum", "method": {"name": "r²SCAN, from the harmonic vibrations at Γ and the Born charges", "program": "dft", "known_error": "In our tests of r²SCAN on 200 measured infrared and Raman lines of 41 crystals, half of the frequencies were within 1.6% and nine in ten within 7%, soft ones worst, but no intensity was compared with a measurement."}, "notes": ["By symmetry, the optical modes are 10A1, seen in Raman spectra alone; 12A2, seen in infrared spectra alone; and 22E, seen in both Raman and infrared spectra.", "Only a few kinds of bond are examined in naming a mode's motion, so it may also stretch others.", "The lines are at their harmonic, transverse frequencies. Stability away from Γ wasn't calculated. Intensities are areas, averaged over directions and for a mole of the formula as it's written. A relative one has the largest as 100, and is null where symmetry forbids the line. Brackets give the direction of the field that is absorbed. Only the main shares of the kinetic energy are given.", "The remaining notes are on the crystal's structure and ground state.", "In a wide-gap oxide of Ti, V, Nb, Ta, Mo or W, the gap in r²SCAN is typically 0 to 15% below the measured edge of absorption, by our tests."], "caution": "Some of these results are doubtful; see the notes after them.", "values": {"infrared_active_lines": 34, "strongest_line_cm-1": 592, "its_intensity_km_per_mol": 2512, "total_intensity_km_per_mol": 17458, "highest_polar_longitudinal_frequency_cm-1": 1034, "lines": [{"frequency_cm-1": 65, "symmetry": "A2 (∥ c)", "relative_intensity": 7, "raman_active": false, "kinetic_energy": "O 70%, Sr 20%", "motion": "turns SiO₄ groups"}, {"frequency_cm-1": 98, "symmetry": "E (⊥ c)", "relative_intensity": 4, "raman_active": true, "kinetic_energy": "Sr 78%"}, {"frequency_cm-1": 104, "symmetry": "A2 (∥ c)", "relative_intensity": 6, "raman_active": false, "kinetic_energy": "O 58%, Nb 18%, Sr 16%"}, {"frequency_cm-1": 113, "symmetry": "E (⊥ c)", "relative_intensity": 0, "raman_active": true, "kinetic_energy": "Sr 40%, Ga 35%, O 18%"}, {"frequency_cm-1": 122, "symmetry": "E (⊥ c)", "relative_intensity": 7, "raman_active": true, "kinetic_energy": "Sr 61%, O 19%"}, {"frequency_cm-1": 125, "symmetry": "A1", "relative_intensity": null, "raman_active": true, "kinetic_energy": "Sr 78%"}, {"frequency_cm-1": 131, "symmetry": "A2 (∥ c)", "relative_intensity": 3, "raman_active": false, "kinetic_energy": "Sr 69%, Ga 19%"}, {"frequency_cm-1": 146, "symmetry": "E (⊥ c)", "relative_intensity": 3, "raman_active": true, "kinetic_energy": "Sr 32%, Ga 30%, O 27%"}, {"frequency_cm-1": 151, "symmetry": "A2 (∥ c)", "relative_intensity": 11, "raman_active": false, "kinetic_energy": "O 36%, Sr 29%, Ga 22%"}, {"frequency_cm-1": 170, "symmetry": "E (⊥ c)", "relative_intensity": 10, "raman_active": true, "kinetic_energy": "O 49%, Nb 21%, Sr 15%"}, {"frequency_cm-1": 181, "symmetry": "E (⊥ c)", "relative_intensity": 45, "raman_active": true, "kinetic_energy": "O 50%, Ga 28%"}, {"frequency_cm-1": 194, "symmetry": "A1", "relative_intensity": null, "raman_active": true, "kinetic_energy": "O 43%, Ga 43%"}, {"frequency_cm-1": 197, "symmetry": "E (⊥ c)", "relative_intensity": 1, "raman_active": true, "kinetic_energy": "O 57%, Sr 20%"}, {"frequency_cm-1": 205, "symmetry": "A1", "relative_intensity": null, "raman_active": true, "kinetic_energy": "O 68%, Si 21%", "motion": "shifts SiO₄ groups"}, {"frequency_cm-1": 225, "symmetry": "E (⊥ c)", "relative_intensity": 0, "raman_active": true, "kinetic_energy": "O 50%, Ga 43%"}, {"frequency_cm-1": 242, "symmetry": "A2 (∥ c)", "relative_intensity": 5, "raman_active": false, "kinetic_energy": "Ga 62%, O 18%"}, {"frequency_cm-1": 243, "symmetry": "A1", "relative_intensity": null, "raman_active": true, "kinetic_energy": "O 84%"}, {"frequency_cm-1": 257, "symmetry": "E (⊥ c)", "relative_intensity": 4, "raman_active": true, "kinetic_energy": "O 67%, Ga 26%"}, {"frequency_cm-1": 262, "symmetry": "A2 (∥ c)", "relative_intensity": 23, "raman_active": false, "kinetic_energy": "O 60%, Sr 21%, Si 16%"}, {"frequency_cm-1": 293, "symmetry": "E (⊥ c)", "relative_intensity": 14, "raman_active": true, "kinetic_energy": "O 86%"}, {"frequency_cm-1": 307, "symmetry": "E (⊥ c)", "relative_intensity": 0, "raman_active": true, "kinetic_energy": "O 70%, Nb 16%"}, {"frequency_cm-1": 313, "symmetry": "A2 (∥ c)", "relative_intensity": 10, "raman_active": false, "kinetic_energy": "Nb 44%, Ga 28%, O 23%"}, {"frequency_cm-1": 327, "symmetry": "E (⊥ c)", "relative_intensity": 9, "raman_active": true, "kinetic_energy": "O 84%"}, {"frequency_cm-1": 344, "symmetry": "A1", "relative_intensity": null, "raman_active": true, "kinetic_energy": "O 66%, Ga 31%"}, {"frequency_cm-1": 433, "symmetry": "E (⊥ c)", "relative_intensity": 72, "raman_active": true, "kinetic_energy": "O 89%"}, {"frequency_cm-1": 443, "symmetry": "E (⊥ c)", "relative_intensity": 20, "raman_active": true, "kinetic_energy": "O 90%"}, {"frequency_cm-1": 474, "symmetry": "E (⊥ c)", "relative_intensity": 0, "raman_active": true, "kinetic_energy": "O 86%"}, {"frequency_cm-1": 503, "symmetry": "A2 (∥ c)", "relative_intensity": 19, "raman_active": false, "kinetic_energy": "O 82%"}, {"frequency_cm-1": 513, "symmetry": "E (⊥ c)", "relative_intensity": 43, "raman_active": true, "kinetic_energy": "O 76%"}, {"frequency_cm-1": 546, "symmetry": "E (⊥ c)", "relative_intensity": 2, "raman_active": true, "kinetic_energy": "O 61%, Si 28%", "motion": "bends SiO₄ groups"}, {"frequency_cm-1": 548, "symmetry": "A1", "relative_intensity": null, "raman_active": true, "kinetic_energy": "O 99%"}, {"frequency_cm-1": 588, "symmetry": "E (⊥ c)", "relative_intensity": 4, "raman_active": true, "kinetic_energy": "O 70%, Si 16%"}, {"frequency_cm-1": 592, "symmetry": "A2 (∥ c)", "relative_intensity": 100, "raman_active": false, "kinetic_energy": "O 75%", "motion": "stretches Ga–O"}, {"frequency_cm-1": 601, "symmetry": "A1", "relative_intensity": null, "raman_active": true, "kinetic_energy": "O 80%, Si 18%", "motion": "bends SiO₄ groups"}, {"frequency_cm-1": 621, "symmetry": "A2 (∥ c)", "relative_intensity": 24, "raman_active": false, "kinetic_energy": "O 87%", "motion": "stretches Ga–O"}, {"frequency_cm-1": 650, "symmetry": "E (⊥ c)", "relative_intensity": 71, "raman_active": true, "kinetic_energy": "O 92%", "motion": "stretches Ga–O"}, {"frequency_cm-1": 686, "symmetry": "E (⊥ c)", "relative_intensity": 3, "raman_active": true, "kinetic_energy": "O 91%", "motion": "stretches Ga–O"}, {"frequency_cm-1": 792, "symmetry": "A1", "relative_intensity": null, "raman_active": true, "kinetic_energy": "O 98%", "motion": "stretches Ga–O"}, {"frequency_cm-1": 872, "symmetry": "E (⊥ c)", "relative_intensity": 88, "raman_active": true, "kinetic_energy": "O 64%, Si 36%", "motion": "stretches Si–O antisymmetrically"}, {"frequency_cm-1": 888, "symmetry": "A2 (∥ c)", "relative_intensity": 4, "raman_active": false, "kinetic_energy": "O 98%", "motion": "stretches Si–O symmetrically"}, {"frequency_cm-1": 891, "symmetry": "A1", "relative_intensity": null, "raman_active": true, "kinetic_energy": "O 98%", "motion": "stretches Si–O symmetrically"}, {"frequency_cm-1": 929, "symmetry": "E (⊥ c)", "relative_intensity": 34, "raman_active": true, "kinetic_energy": "O 67%, Si 33%", "motion": "stretches Si–O antisymmetrically"}, {"frequency_cm-1": 992, "symmetry": "A2 (∥ c)", "relative_intensity": 47, "raman_active": false, "kinetic_energy": "O 56%, Si 44%", "motion": "stretches Si–O antisymmetrically"}, {"frequency_cm-1": 999, "symmetry": "A1", "relative_intensity": null, "raman_active": true, "kinetic_energy": "O 57%, Si 43%", "motion": "stretches Si–O antisymmetrically"}]}, "structure": {"cell": {"a": 8.3, "c": 5.081}, "sites": [["Sr", "3e", 0.4281, 0, 0], ["Ga", "3f", 0.746, 0, 0.5], ["Nb", "1a", 0, 0, 0], ["Si", "2d", "1/3", "2/3", 0.464], ["O", "2d", "1/3", "2/3", 0.7782], ["O", "6g", 0.0941, 0.2217, 0.7682], ["O", "6g", 0.1668, 0.6927, 0.3305]], "relaxed_in": "r²SCAN", "starting_structure": "a calculated one from the Materials Project"}, "ground_state": {"method": "r²SCAN", "program": "dft", "energy_above_hull_meV_per_atom": 0, "magnetic_order": "none"}, "notes_on_the_results": {"notes": ["The second strongest line, at 872 cm⁻¹, is 88% as strong as the strongest, so a small error could make them change places.", "The Born charges, as means over directions and each element's atoms, are 2.52 for Sr, 3.00 for Ga, 6.03 for Nb, 3.14 for Si and −2.06 for O. A line's dipole needn't follow from the mean Born charges, since their principal values run from −3.58 to −1.30 for O.", "The remaining notes are on the crystal's structure and ground state.", "Learned potentials relaxed some other structures of this formula and put them higher, and DFT didn't calculate them, so one may still be lower."]}, "run_times": {"this_property": ["r²SCAN DFPT Γ-point phonons, permittivity and Born charges with their ground state (23 atoms, 36 k-points, further k-points of its own for the field's response): 52 s on 16 vCPUs (AMD EPYC)."]}}